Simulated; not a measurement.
{"formula": "Sr2CeTcO6", "space_group": "P2_1/c", "property": "Bader charges", "method": {"name": "r²SCAN, with Bader's analysis of the density", "program": "our DFT code", "known_error": "In our tests on over 100 crystals, our DFT code's and VASP's mean charges of an element differed by 0.01 e in the median, and by about 0.3 e at most, in perchlorates, where our DFT code's match a calculation with all the electrons."}, "notes": ["A Bader charge is not an oxidation state: in a salt it's usually smaller, and in an alloy it also counts how the atoms share the space.", "Our own script averages the atoms' charges, and gives any maximum of the density on a bond between two like atoms of a non-metal or metalloid to those atoms.", "The remaining notes are on the crystal's structure and ground state.", "r²SCAN can choose the wrong magnetic order, or give one to a crystal that really has none."], "caution": "The crystal's structure or ground state is in some doubt; see the notes after the results.", "values": {"mean_charges_e": {"Sr": 1.62, "Ce": 2.28, "Tc": 2.13, "O": -1.27}, "mean_basin_volumes_Å3": {"Sr": 16.6, "Ce": 15.3, "Tc": 10.6, "O": 13.8}}, "structure": {"cell": {"a": 5.831, "b": 5.897, "c": 10.084, "beta": 124.92}, "sites": [["Sr", "4e", 0.2606, 0.0385, 0.7509], ["Ce", "2a", 0, 0, 0], ["Tc", "2d", 0.5, 0, 0.5], ["O", "4e", 0.1827, 0.0226, 0.2638], ["O", "4e", 0.2679, 0.6997, 0.0426], ["O", "4e", 0.3471, 0.2239, 0.0435]], "relaxed_in": "r²SCAN", "starting_structure": "a calculated one from the Alexandria database"}, "ground_state": {"method": "r²SCAN", "program": "our DFT code", "energy_above_hull_meV_per_atom": 34, "magnetic_order": "antiferromagnetic"}, "notes_on_the_results": {"notes": ["The remaining notes are on the crystal's structure and ground state.", "Without a U, the gap in r²SCAN of a compound with moments on an open d shell can be several times too narrow."]}, "run_times": {"this_property": ["Our DFT code, r²SCAN single point with Bader charges (20 atoms, 150 k-points, spin-polarised): 78 s on 16 vCPUs (Intel Xeon)."]}}